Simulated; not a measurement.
{"formula": "Sr3HfGe2O9", "space_group": "P-3m1", "property": "band gap under pressure", "method": {"name": "r²SCAN, from cells of slightly less and more volume with the shape and atoms relaxed, at 0 K", "program": "dft", "known_error": "In our tests of r²SCAN on nine mostly stiff crystals without moments, the gap's dE/d ln V was on average 1.0 eV from the measured one and its dE/dP 7 meV per GPa, though a soft crystal's error per GPa can be many times that."}, "notes": ["The slopes leave out spin–orbit coupling, which can change them.", "The remaining notes are on the crystal's structure and ground state.", "The gap in r²SCAN is typically 20 to 30% too narrow, by our tests."], "values": {"gap_slope_with_pressure_meV_per_GPa": 71.1, "gap_slope_with_log_volume_eV": -13.0, "least_direct_gap_slope_with_log_volume_eV": -13.7, "hydrostatic_bulk_modulus_GPa": 184}, "structure": {"cell": {"a": 5.513, "c": 6.781}, "sites": [["Sr", "1a", 0, 0, 0], ["Sr", "2d", "1/3", "2/3", 0.3199], ["Hf", "1b", 0, 0, 0.5], ["Ge", "2d", "1/3", "2/3", 0.8369], ["O", "3e", 0.5, 0, 0], ["O", "6i", 0.1733, 0.8267, 0.6775]], "relaxed_in": "r²SCAN", "starting_structure": "a calculated one from the Alexandria database"}, "ground_state": {"method": "r²SCAN", "program": "dft", "energy_above_hull_meV_per_atom": 36, "band_gap_eV": 3.21, "band_gap_with_spin_orbit_eV": 3.21, "magnetic_order": "none"}, "notes_on_the_results": {"notes": ["With 2% less and more volume (steps of 0.02 in ln V), and the shape and atoms relaxed, the pressure changes by +3.85 and −3.49 GPa, which is a bulk modulus of 184 GPa. Each 1% of volume changes a by 0.33% and c by 0.35%.", "The r²SCAN gap changes by +264 meV when squeezed and by −258 meV when stretched, so dE/d ln V is −13.05 eV and dE/dP is 71.1 meV per GPa.", "The least direct gap changes by +277 meV when squeezed and by −272 meV when stretched, so its dE/d ln V is −13.73 eV and its dE/dP is 74.8 meV per GPa."]}, "run_times": {"this_property": ["r²SCAN relaxation in a fixed cell, 5 runs (15 atoms, 288 k-points): from 9 s (1 step) to 17 s (5 steps) on 16 vCPUs (Intel Xeon), summing to 64 s.", "r²SCAN single point with band energies, 3 runs (15 atoms, bands at 44 k-points): from 11 s (72 k-points) to 13 s (4×4×4 k-mesh) on 4 vCPUs, summing to 35 s.", "Together these used 19 vCPU-minutes."]}}